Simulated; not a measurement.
{"reaction": "SnMe2(OH)2 → SnMe(OH)2 + Me", "what": "Loss of Me from dihydroxodimethyltin as a radical, in the gas", "ligands": {"Me": "methyl", "OH": "hydroxo"}, "about": "Each species is calculated as one uncharged molecule in vacuum, in its lowest form found, whatever its form in a real solid, liquid or vapour. Molecules are chosen to fill series, and some have never been made.", "series": ["Loss of Me from MMe2(OH)2 as a radical, in the gas", "Loss of X from Sn(OH)2X2 as a radical, in the gas", "Loss of Me from SnMe2Z2 as a radical, in the gas", "Loss of Me from SnMeₙ(OH)₄₋ₙ as a radical, in the gas"], "method": {"program": "The DFT code, in Gaussian basis sets, with all electrons and scalar relativity (X2C).", "structures": "Shapes, conformers and spins were searched with the learned potential OrbMol-v2. The lowest few of each spin were then relaxed in PBE0-D3(BJ), which also gave the harmonic vibrations. That used x2c-TZVPPall on C and H, and the energies' basis on other atoms.", "energies": "Single points on those structures, each with a search for lower electronic states, in x2c-TZVPPall (quadruple zeta from K on) with added diffuse functions, and with no counterpoise correction. Open shells are unrestricted, and so is a singlet where that lowers it. Each species has the spin that is lowest in ωB97M-V, which is the main method. ωB97M(2) is a double hybrid.", "CCSD(T)": "On restricted Hartree–Fock orbitals, in x2c-TZVPPall, plus MP2's change on going to x2c-QZVPPall with added diffuse functions. Hf to Hg instead have cc-pwCVTZ-PP and cc-pwCVQZ-PP, with core potentials. The valence is correlated, with any shells just under it, and the rest is frozen. It isn't extrapolated to a complete basis.", "thermal_terms": "An ideal gas at 1 bar, of rigid rotors with PBE0-D3(BJ)'s unscaled harmonic vibrations. The entropy of modes under about 100 cm⁻¹ is damped by Grimme's formula. Only one conformer counts, so entropies and free energies of floppy molecules are rough. All the methods share these terms, and the spin–orbit shift.", "charges_and_bond_orders": "Intrinsic charges and spin populations come from the DFT code's own form of intrinsic atomic orbitals, and bond orders are Wiberg–Mayer indices in similar orbitals.", "spin_orbit_coupling": "Its shift is that of self-consistent two-component PBE0, in a triple-zeta basis with spin–orbit core potentials on heavy atoms. A light degenerate radical has its first-order lowering instead, and a free F, Cl or Br atom has its hydride's shift plus that lowering (an atom's from the DFT code's built-in PBE atom)."}, "check_against_measurements": "On 36 measured main-group bond enthalpies (nearly all to H, halogens or alkyls, and none of them to Ga or In), ωB97M-V is off by a mean of 10 kJ/mol (3.1%), and passes the marks that were set beforehand. Its changes between like molecules are 18% off, and 40 of the 40 clear ones have the right sign. The other methods' mean errors are PBE0-D3(BJ) 4.7% on 39, r²SCAN-D4 5.4% on 39, ωB97M(2) 3.3%, CCSD(T) 3.3% on 38. Cases that the two ωB97M functionals were probably fitted to don't count for those.", "check_of_the_search": "Of 139 random reactions that were searched again, with 2.5 times the effort and other random starts, 0 of 263 species and 2 of 32 saddles came out over 4 kJ/mol lower. The largest fall in a barrier was 41 kJ/mol (13%). The reaction enthalpies moved by a mean of 0.1 kJ/mol (0.04%). That leaves out 1 whose repeat hadn't ended.", "products_less_reactants": {"enthalpy_at_298_K_kJ_per_mol": {"ωB97M-V": 285.8, "PBE0-D3(BJ)": 275.1, "r²SCAN-D4": 253.7, "ωB97M(2)": 290.8, "CCSD(T)": 288.9}, "agreement": "The 5 values agree on its sign. They span 37 kJ/mol, or 13% of ωB97M-V's.", "its_parts_kJ_per_mol": {"ωB97M-V electronic energy": 300.8, "spin–orbit shift": -0.1, "PBE0-D3(BJ) zero-point energy": -19.6, "heating to 298 K": 4.7}, "PBE0-D3(BJ)_entropy_at_298_K_J_per_mol_K": 160, "ωB97M-V_Gibbs_energy_at_1_bar_kJ_per_mol": {"298 K": 238, "500 K": 205, "700 K": 172}, "D3(BJ)_dispersion's_part_of_PBE0's_value_kJ_per_mol": 6.3}, "the_broken_bond_in_PBE0-D3(BJ)": {"ligand": "Me", "distances_Å": {"Sn–C": 2.125}, "bond_order": 0.86, "relaxed_force_constant_N_per_m": 225, "ligand's_intrinsic_charge_e": -0.27, "ligand's_Bader_charge_e": -0.34, "electronic_energy_to_part_the_unrelaxed_fragments_kJ_per_mol": 328, "their_relaxation_afterwards_kJ_per_mol": {"the rest": -9, "the ligand": -30}}, "ceilings_on_the_rate": {"method": "A rough ceiling, as no path was searched: the equilibrium constant, times the rate at which the two products would rejoin if every collision of hard spheres 5 Å across did so, and at most kT/h. A barrier to rejoining, a change of spin or the need to line up makes the real rate lower, perhaps by powers of ten. It's the forward rate alone, in the high-pressure limit, so a small molecule at a reactor's pressure can be far slower, and a surface far faster. The rates aren't checked against measurements, and an error of 10 kJ/mol changes one 8-fold at 300 °C. The methods share their entropies, whose error can be tenfold too, and isn't in the spread.", "200 °C": {"log10_of_the_rate_per_s": {"ωB97M-V": -13.1, "PBE0-D3(BJ)": -11.9, "r²SCAN-D4": -9.6, "ωB97M(2)": -13.7, "CCSD(T)": -13.5}, "spread_across_methods_in_powers_of_ten": 4.1, "in_ωB97M-V": {"set_by": "the products' parting", "ΔH_kJ_per_mol": 286, "log10_of_the_prefactor_of_exp(−ΔH/RT)_per_s": 18.5}}, "300 °C": {"log10_of_the_rate_per_s": {"ωB97M-V": -7.6, "PBE0-D3(BJ)": -6.6, "r²SCAN-D4": -4.7, "ωB97M(2)": -8.1, "CCSD(T)": -7.9}, "spread_across_methods_in_powers_of_ten": 3.4, "in_ωB97M-V": {"set_by": "the products' parting", "ΔH_kJ_per_mol": 285, "log10_of_the_prefactor_of_exp(−ΔH/RT)_per_s": 18.4}}, "400 °C": {"log10_of_the_rate_per_s": {"ωB97M-V": -3.8, "PBE0-D3(BJ)": -2.9, "r²SCAN-D4": -1.3, "ωB97M(2)": -4.2, "CCSD(T)": -4.0}, "spread_across_methods_in_powers_of_ten": 2.9, "in_ωB97M-V": {"set_by": "the products' parting", "ΔH_kJ_per_mol": 285, "log10_of_the_prefactor_of_exp(−ΔH/RT)_per_s": 18.3}}}, "species": [{"species": "SnMe2(OH)2", "name": "dihydroxodimethyltin", "formula": "C2H8O2Sn", "spin": "singlet", "starts_relaxed": {"by the learned potential": 32, "by DFT, until clearly higher": 1}, "in_PBE0-D3(BJ)": {"bonds_to_the_centre": [{"ligand": "Me", "count": 2, "distances_Å": {"Sn–C": 2.125}, "bond_order": 0.86, "relaxed_force_constant_N_per_m": 225, "ligand's_intrinsic_charge_e": -0.27}, {"ligand": "OH", "count": 2, "distances_Å": {"Sn–O": 1.976}, "bond_order": 0.72, "relaxed_force_constant_N_per_m": 310, "ligand's_intrinsic_charge_e": -0.51}], "angles_degrees": {"C–Sn–C": [121], "C–Sn–O": [103, 111], "O–Sn–O": [106]}, "centre's_charge_e": {"intrinsic": 1.55, "Bader": 2.01}, "dipole_moment_D": 1.41, "highest_filled_level_eV": -7.98, "orbital_gap_eV": 7.28, "zero_point_energy_kJ_per_mol": 258.1, "entropy_at_298_K_J_per_mol_K": 406, "strongest_harmonic_infrared_bands_[cm⁻¹,km/mol]": [[157, 123], [257, 100], [608, 200], [838, 170], [3915, 96]], "atoms_Å": "Sn 0.000 0.000 0.000; C 0.920 -1.285 -1.420; H 1.939 -0.943 -1.594; H 0.370 -1.252 -2.360; H 0.939 -2.308 -1.048; C -2.040 -0.249 0.542; H -2.205 -1.261 0.907; H -2.280 0.458 1.335; H -2.683 -0.064 -0.317; O 0.334 1.798 -0.748; H 0.058 2.512 -0.172; O 0.931 -0.064 1.741; H 1.868 0.126 1.684"}}, {"species": "SnMe(OH)2", "name": "dihydroxo(methyl)tin", "formula": "CH5O2Sn", "spin": "doublet", "⟨S²⟩_in_ωB97M-V": 0.755, "starts_relaxed": {"by the learned potential": 32, "by DFT, until clearly higher": 2}, "in_PBE0-D3(BJ)": {"bonds_to_the_centre": [{"ligand": "Me", "count": 1, "distances_Å": {"Sn–C": 2.155}, "bond_order": 0.9, "relaxed_force_constant_N_per_m": 180, "ligand's_intrinsic_charge_e": -0.22}, {"ligand": "OH", "count": 2, "distances_Å": {"Sn–O": 1.985}, "bond_order": 0.79, "relaxed_force_constant_N_per_m": 285, "ligand's_intrinsic_charge_e": -0.48}], "angles_degrees": {"C–Sn–O": [103], "O–Sn–O": [107]}, "centre's_charge_e": {"intrinsic": 1.19, "Bader": 1.56}, "centre's_intrinsic_spin_population": 0.61, "dipole_moment_D": 1.56, "highest_filled_level_eV": -6.15, "orbital_gap_eV": 2.87, "zero_point_energy_kJ_per_mol": 160.3, "entropy_at_298_K_J_per_mol_K": 371, "strongest_harmonic_infrared_bands_[cm⁻¹,km/mol]": [[229, 136], [585, 202], [787, 113], [808, 49], [3911, 133]], "atoms_Å": "Sn 0.000 0.000 0.000; C 1.439 -1.558 -0.376; H 2.384 -1.117 -0.686; H 1.019 -2.164 -1.179; H 1.571 -2.155 0.524; O -1.659 -1.008 0.414; H -2.461 -0.485 0.439; O -0.246 0.830 -1.786; H -0.966 1.458 -1.851"}}, {"species": "Me", "name": "methyl radical", "formula": "CH3", "smiles": "[CH3]", "spin": "doublet", "⟨S²⟩_in_ωB97M-V": 0.753}], "run_times": ["search over shapes, conformers and spins, with the learned potential OrbMol-v2, 3 runs (4 to 13 atoms): 14 to 93 s each on 4 vCPUs (AMD EPYC).", "PBE0-D3(BJ) relaxations and vibrations, in the DFT code, 3 runs (4 to 13 atoms): 14 to 292 s each on 4 vCPUs (AMD EPYC, Intel Xeon).", "single points in four functionals, with PBE0's charges and bond orders, in the DFT code, 3 runs (4 to 13 atoms): 15 to 123 s each on 4 vCPUs (AMD EPYC).", "PBE0 single points without and with spin–orbit coupling, in the DFT code, 3 runs (4 to 13 atoms): 3 to 31 s each on 4 vCPUs (AMD EPYC).", "CCSD(T) in a triple-zeta basis, and MP2 in a quadruple-zeta one, in the DFT code (13 atoms): 61 s on 16 vCPUs (AMD EPYC).", "CCSD(T) in a triple-zeta basis, and MP2 in a quadruple-zeta one, in the DFT code (9 atoms): 183 s on 8 vCPUs (AMD EPYC).", "CCSD(T) in a triple-zeta basis, and MP2 in a quadruple-zeta one, in the DFT code (4 atoms): 4 s on 4 vCPUs (AMD EPYC).", "PBE0-D3(BJ) single points of the two unrelaxed fragments, in the DFT code (9 atoms): 9 s on 4 vCPUs (AMD EPYC)."]}